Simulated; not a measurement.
{"formula": "NiO2", "space_group": "R-3m", "property": "band gap under pressure", "method": {"name": "r²SCAN+U+rVV10 (U = 2.4 eV on Ni), from cells of slightly less and more volume with the shape and atoms relaxed, at 0 K", "program": "dft", "known_error": "In our tests of r²SCAN on nine mostly stiff crystals without moments, the gap's dE/d ln V was on average 1.0 eV from the measured one and its dE/dP 7 meV per GPa, though a soft crystal's error per GPa can be many times that."}, "notes": ["Its molecules, chains or layers are only weakly bound to one another, so the modulus, and any slope per GPa, is rough.", "The remaining notes are on the crystal's structure and ground state.", "In a compound of low-spin Fe, Co or Ni without moments, the gap in r²SCAN+U+rVV10 can be too wide as well as too narrow."], "structure": {"cell": {"a": 2.769, "c": 13.164}, "sites": [["Ni", "3a", 0, 0, 0], ["O", "6c", 0, 0, 0.2616]], "relaxed_in": "r²SCAN+U+rVV10 (U = 2.4 eV on Ni)", "starting_structure": "a calculated one from the Alexandria database"}, "values": {"gap_slope_with_pressure_meV_per_GPa": -54.0, "gap_slope_with_log_volume_eV": 2.58, "least_direct_gap_slope_with_log_volume_eV": 1.76, "hydrostatic_bulk_modulus_GPa": 47.9}, "ground_state": {"method": "r²SCAN+U+rVV10", "program": "dft", "energy_above_hull_meV_per_atom": 156, "band_gap_eV": 1.56, "magnetic_order": "none"}, "notes_on_the_results": {"notes": ["With 2% less and more volume (steps of 0.02 in ln V), and the shape and atoms relaxed, the pressure changes by +1.10 and −0.82 GPa, which is a bulk modulus of 47.9 GPa. Each 1% of volume changes a by 0.05% and c by 0.89%.", "The r²SCAN+U+rVV10 gap changes by −52 meV when squeezed and by +52 meV when stretched, so dE/d ln V is 2.58 eV and dE/dP is −54.0 meV per GPa.", "The least direct gap changes by −36 meV when squeezed and by +34 meV when stretched, so its dE/d ln V is 1.76 eV and its dE/dP is −36.8 meV per GPa."]}, "run_times": {"this_property": ["r²SCAN+U+rVV10 relaxation in a fixed cell, 5 runs (3 atoms, 1,323 k-points): from 5 s (1 step) to 11 s (3 steps) on 4 vCPUs (AMD EPYC), summing to 37 s.", "r²SCAN+U+rVV10 single point with band energies, 3 runs (3 atoms, 1,323 k-points, bands at 93 k-points): 5 to 6 s each on 4 vCPUs (AMD EPYC), summing to 16 s.", "Together these used 3.5 vCPU-minutes."]}}